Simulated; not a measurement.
{"formula": "LaCo3Ga2", "space_group": "P6/mmm", "property": "electric field gradients and quadrupole couplings", "method": {"name": "r²SCAN", "program": "dft", "known_error": "In our tests on 74 crystals, none a known magnet or with a U, 83 quadrupole couplings lay typically 10% from the measured ones, but small ones can be far off, and in four salts with nearly degenerate d orbitals Fe's Mössbauer splittings were mostly 1.6 to 3 times too large."}, "notes": ["The gradients are for atoms at rest. Vzz is the tensor's principal value of largest size. A coupling is the size of eQVzz/h, for the isotope's tabulated quadrupole moment Q (Stone, IAEA, INDC(NDS)-0833, 2021). A site's number counts its element's sites in the structure's order.", "The gradients are those of the magnetic state, whose order, uneven filling of the orbitals or slight distortion can give a site a gradient or an asymmetry that the structure's symmetry forbids. Where it makes a site's atoms differ, the largest is given. An NQR line leaves out the hyperfine field of that order, which would split it.", "The remaining notes are on the crystal's structure and ground state.", "r²SCAN puts the magnetic metals Cr, Fe and Co too low in energy beside many of their compounds, so one that has been made can seem unstable, most of all where that element is among its competing phases.", "r²SCAN can give a metal moments that are too large, or that the real one lacks, and can choose the wrong order."], "caution": "Some of these results are doubtful; see the notes after them.", "values": {"sites": {"La1": {"Vzz_1e21_V_per_m2": 6.93, "asymmetry": 0.0, "isotope": "139La", "quadrupole_coupling_size_MHz": 34.5, "highest_NQR_line_MHz": 7.4}, "La2": {"Vzz_1e21_V_per_m2": 3.67, "asymmetry": 0.0, "isotope": "139La", "quadrupole_coupling_size_MHz": 18.3, "highest_NQR_line_MHz": 3.91}, "Co1": {"Vzz_1e21_V_per_m2": -0.94, "asymmetry": 0.62, "isotope": "59Co", "quadrupole_coupling_size_MHz": 9.56, "highest_NQR_line_MHz": 1.96}, "Co2": {"Vzz_1e21_V_per_m2": -1.55, "asymmetry": 0.82, "isotope": "59Co", "quadrupole_coupling_size_MHz": 15.8, "highest_NQR_line_MHz": 3.13}, "Ga": {"Vzz_1e21_V_per_m2": -9.06, "asymmetry": 0.83, "Vzz_axis": "along c", "isotope": "69Ga", "quadrupole_coupling_size_MHz": 37.5, "highest_NQR_line_MHz": 20.8}}}, "structure": {"cell": {"a": 8.993, "c": 3.995}, "sites": [["La", "1a", 0, 0, 0], ["La", "2d", "1/3", "2/3", 0.5], ["Co", "3f", 0.5, 0, 0], ["Co", "6l", 0.1804, 0.3608, 0], ["Ga", "6k", 0.3066, 0, 0.5]], "relaxed_in": "r²SCAN", "starting_structure": "a calculated one from the Materials Project"}, "ground_state": {"method": "r²SCAN", "program": "dft", "energy_above_hull_meV_per_atom": 158, "magnetic_order": "antiferromagnetic"}, "notes_on_the_results": {"notes": ["By Löwdin's projections, Ga's p orbital along the axis of Vzz holds 0.99 electrons, and the two across it 0.76 each on average. These counts move charge from anions to cations, so they compare only between sites with like neighbours, and to about 0.03 electron. In our tests such counts followed large changes of a gradient, but not always those of about 10%.", "At La1, La2, Co1 and Co2, a coarser mesh of k-points may change the gradient by up to a quarter, or by 0.04 × 10²¹ V/m² where it is small.", "Where the asymmetry is near 1, Vzz's sign and axis say little.", "The remaining notes are on the crystal's structure and ground state.", "Another structure of this formula, one built by analogy with a form of CeCo₃Ga₂, in space group P-62m, lies 12 meV per atom below the crystal."]}, "run_times": {"this_property": ["r²SCAN single point with electric field gradients, 2 runs (36 atoms, spin-polarised): 67 s (150 k-points) and 96 s (252 k-points) on 16 vCPUs (AMD EPYC).", "r²SCAN single point (36 atoms, 252 k-points, spin-polarised): 2.5 min on 16 vCPUs (AMD EPYC).", "Together these used 84 vCPU-minutes."]}}